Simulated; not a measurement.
{"formula": "ZnF2·2H2O", "space_group": "C2/m", "property": "spin–orbit splittings at the band edges", "method": {"name": "r²SCAN with spin–orbit coupling", "program": "dft", "known_error": "In our tests on 11 semiconductors with no atom heavier than tellurium, r²SCAN's split-off energies were typically 5% under the measured ones (in Carrier and Wei, arXiv:cond-mat/0403409), while its gaps are usually too narrow, and its spin splittings have had only one test against measurement (Sakano et al., arXiv:1205.3005)."}, "notes": ["The bands, and so the gap, were made self-consistent with spin–orbit coupling, with no atom moved.", "The crystal has an inversion, which with time reversal keeps every level twofold, so no band's spins are split.", "Coordinates of k are in the reciprocal axes of the conventional cell.", "The remaining notes are on the crystal's structure and ground state.", "The gap in r²SCAN+rVV10 is typically 20 to 30% too narrow, by our tests."], "values": {"r²SCAN_gap_without_the_coupling_eV": 5.3, "r²SCAN_gap_with_the_coupling_eV": 5.3, "valence_top_at": "zone-boundary point k = (1, 0, −0.5)", "conduction_bottom_at": "Γ", "valence_spin_splitting_meV": 0, "valence_spin_splitting_coefficient_α_eV_Å": 0, "conduction_spin_splitting_meV": 0, "conduction_spin_splitting_coefficient_α_eV_Å": 0}, "structure": {"cell": {"a": 6.279, "b": 7.591, "c": 3.101, "beta": 101.32}, "sites": [["Zn", "2a", 0, 0, 0], ["O", "4g", 0, 0.264, 0], ["H", "8j", 0.1049, 0.3394, 0.1903], ["F", "4i", 0.2235, 0, 0.5758]], "relaxed_in": "r²SCAN+rVV10", "starting_structure": "a calculated one, made by putting other elements into a structure from the Materials Project or the Crystallography Open Database and relaxing it with the learned potential PET-OMat"}, "ground_state": {"method": "r²SCAN+rVV10", "program": "dft", "energy_above_hull_meV_per_atom": 2, "magnetic_order": "none"}, "notes_on_the_results": {"notes": ["Without the coupling, neither edge is a threefold level that lies clear of the other bands, so no split-off energy is given."]}, "run_times": {"this_property": ["r²SCAN single point, 2 runs (9 atoms): 3 s (135 k-points) and 5 s (540 k-points) on 4 vCPUs (AMD EPYC).", "r²SCAN single point with band energies, 3 runs (9 atoms, 135 k-points): from 3 s (bands at 26 k-points) to 6 s (bands at 261 k-points) on 4 vCPUs (AMD EPYC), summing to 12 s.", "r²SCAN+SOC single point with band energies (9 atoms, 135 k-points, with a search for the band edges over many further k-points): 12 s on 16 vCPUs (AMD EPYC).", "Together these used 4.5 vCPU-minutes."]}}